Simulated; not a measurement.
{"formula": "FeGe", "space_group": "P2_12_12_1", "property": "relaxed structure and ground state", "method": {"name": "r²SCAN0", "program": "dft", "in_general": "The crystal is relaxed with density functional theory in a plane-wave PAW code, using r²SCAN0, a hybrid of r²SCAN with a quarter of exact exchange, with spin. DFT starts from a learned potential's guess (PET-MAD or PET-OMat) where that lies near the starting structure, and from the starting structure too where the guess goes far. A few collinear magnetic orders are tried wherever a moment survives, and the relaxation keeps the starting symmetry unless such an order lowers it. All this is at 0 K, for perfectly ordered crystals, without zero-point energy, spin–orbit coupling, a Hubbard U or long-range dispersion forces. Here r²SCAN relaxes each crystal first and searches its magnetic orders. r²SCAN0 then relaxes it again on a coarser k-mesh, and its energy is corrected to the usual mesh by the change that r²SCAN shows between the two. In HSE06, where we tested it, that leaves an error of about 2 meV per atom in an insulator, and up to 20 in a metal. Where both functionals give a crystal no moments and a gap of over 0.15 eV, and r²SCAN shows that the coarser mesh displaces its structure, that is corrected in the same way.", "caveats": ["In a magnetic alloy or element, r²SCAN0 has several states of the d orbitals, and one of lower symmetry may lie below this one. In our tests in HSE06 one did in four of eight such metals, by 0.04 to 0.21 eV per atom."]}, "notes": ["r²SCAN0 began from r²SCAN's result, and ran on a coarser k-mesh. Its energy is corrected to the usual mesh by the change that r²SCAN shows between the two, which in a metal leaves it uncertain by 5 to 20 meV per atom."], "caution": "Some of these results are doubtful; see the notes after them.", "values": {"volume_Å3_per_atom": 14.07, "density_g_per_cm3": 7.58, "formation_energy_eV_per_atom": 0.186, "band_gap_eV": 0.0, "magnetic_order": "antiferromagnetic", "net_spin_moment_μB_per_formula_unit": 0.0, "largest_atomic_spin_moment_μB": 3.1}, "structure": {"cell": {"a": 4.705, "b": 4.851, "c": 4.93}, "sites": [["Fe", "4a", 0.1063, 0.1346, 0.0968], ["Ge", "4a", 0.0834, 0.6175, 0.9146]], "relaxed_in": "r²SCAN0", "starting_structure": "a measured one from the Crystallography Open Database", "before_relaxation": {"space_group": "P2_13", "cell": {"a": 4.689}, "sites": [["Fe", "4a", 0.115, 0.115, 0.115], ["Ge", "4a", 0.408, 0.408, 0.408]]}}, "measured": ["Measured at an unlisted temperature, in space group P2_13: a = 4.689 Å (Lebech et al., Journal of Physics: Condensed Matter 1, 6105, 1989; COD 1524803). The relaxed volume is 9.1% larger. The relaxed crystal is less symmetric than the measured one: its cell's shape differs by strains of up to 2.6%, and its atoms are displaced by up to 0.13 Å."], "notes_on_the_results": {"notes": ["Relaxed FeGe: space group P2_12_12_1, 8 atoms in the primitive cell, 14.07 Å³ per atom, 7.58 g/cm³", "The crystal began in space group P2_13 with 8 atoms in the primitive cell, and lost some of that symmetry.", "Neighbours: Fe has 7 Ge at 2.46 to 2.75 Å and 6 Fe (2 at 2.77, 2 at 3.03 and 2 at 3.10 Å). Ge has 7 Fe at 2.46 to 2.75 Å and 2 Ge at 2.81 Å.", "Formation energy: 0.186 eV per atom, from ferromagnetic bcc Fe (space group Im-3m) and Ge (space group Fd-3m).", "Magnetism: antiferromagnetic, with no net moment. Spins are parallel out to 2.77 Å, and opposed in all of the Fe–Fe pairs at 3.03 Å and in all at 3.10 Å. The spins form alternating (100) layers, 1.0 to 1.4 Å apart. The moments within atomic spheres, whose radii are about 0.4 of each atom's shortest bond and so grow with it, are Fe ±3.10 μB. This order is the lowest that a search in r²SCAN found from 15 collinear starts. In r²SCAN itself, the best order with opposed spins lies 16.3 meV per Fe below parallel spins.", "A second start, with a U on the open shells, didn't converge in at least one of the states that were compared. So a lower state may have been missed, which can lie 0.2 eV per atom below this one. In a magnetic alloy or element, r²SCAN0 has several states of the d orbitals, and one of lower symmetry may lie below this one. In our tests in HSE06 one did in four of eight such metals, by 0.04 to 0.21 eV per atom.", "r²SCAN had relaxed the crystal to 13.16 Å³ per atom.", "Band gap (r²SCAN0): none, so it is a metal."]}, "run_times": {"this_calculation": ["r²SCAN single point, 11 runs (8 atoms): from 7 s to 35 s (both of those: 250 k-points, spin-polarised, light settings) on 4 vCPUs, summing to 3.0 min.", "r²SCAN single point, 16 runs (spin-polarised): from 10 s (8 atoms, 432 k-points, light settings) to 42 s (16 atoms, 432 k-points) on 16 vCPUs, summing to 5.5 min.", "r²SCAN relaxation, 5 runs (spin-polarised): from 13 s (8 atoms, 432 k-points, 7 steps) to 70 s (16 atoms, 180 k-points, 8 steps) on 16 vCPUs (AMD EPYC), summing to 3.5 min.", "r²SCAN0 single point, 5 runs (8 atoms, 108 k-points, spin-polarised): 94 s to 5.8 min each on 16 vCPUs, summing to 18 min.", "r²SCAN0 single point, with its SCF unconverged, 2 runs (8 atoms, 108 k-points, spin-polarised): 90 s to 3.1 min each on 16 vCPUs (AMD EPYC).", "r²SCAN0 relaxation, 2 runs (8 atoms, 108 k-points, spin-polarised): 4.1 min (6 steps) and 25 min (10 steps) on 16 vCPUs (AMD EPYC).", "Together these used 16 vCPU-hours."]}}